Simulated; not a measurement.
{"formula": "Al2GeTe", "space_group": "I-42d", "property": "phonon spectrum", "method": {"name": "harmonic phonons by finite displacements in r²SCAN+rVV10", "program": "The DFT code for the forces and phonopy 4.13 for the interpolation, with our own scripts for the force constants and sums", "known_error": "In our tests of r²SCAN on insulators without moments, the highest optical frequency at Γ, without any longitudinal shift, was typically 1.3% from the measured one (91 crystals) and the entropy at 298 K 1.2% (62), with nine in ten within about 6 and 4%, but one soft polar mode was 30% too low."}, "notes": ["The force constants are from frozen waves at 4 distinct wavevectors, on a superlattice that is at least 11 Å across.", "The LO–TO splitting is from Born charges and ε∞ found by perturbation theory with r²SCAN.", "The optical frequencies at Γ are without the shift of the longitudinal modes.", "The sums over the modes are given whether or not the crystal survives to each temperature, and leave out anharmonicity and thermal expansion.", "An instability between the calculated wavevectors could be missed, as could a weak one to a uniform strain.", "The Debye temperature is that of a Debye spectrum with the same mean frequency, and can lie far from the usual one, which rests on the sound waves.", "The dispersion's lines are in the reciprocal axes of the conventional cell, and run from Γ up to the wave that doubles the primitive cell. A point with * is interpolated, which is least sure for the lowest branches, and can make a real mode imaginary. At ζ = 0 the longitudinal modes have their shift for that direction.", "Wavevectors q are in the reciprocal axes of the conventional cell.", "The values leave out spin–orbit coupling.", "The remaining notes are on the crystal's structure and ground state.", "The gap in r²SCAN+rVV10 is typically 20 to 30% too narrow, by our tests.", "With spin–orbit coupling a gap in r²SCAN+rVV10 is usually too narrow, so it needn't be nearer the real one than the gap without."], "structure": {"cell": {"a": 5.963, "c": 11.924}, "sites": [["Al", "8d", 0.207, 0.25, 0.125], ["Ge", "4a", 0, 0, 0], ["Te", "4b", 0, 0, 0.5]], "relaxed_in": "r²SCAN+rVV10", "starting_structure": "a calculated one from the Alexandria database"}, "values": {"has_imaginary_modes": false, "highest_frequency_cm-1": 404, "optical_frequencies_at_gamma_cm-1": [75, 75, 102, 105, 105, 108, 151, 151, 172, 224, 224, 239, 289, 293, 298, 298, 302, 372, 373, 373, 390], "highest_longitudinal_frequency_at_gamma_cm-1": 404, "frequencies_at_zone_boundary_cm-1": {"q = (1/2, 1/2, 0)": [56, 56, 58, 58, 70, 70, 102, 102, 139, 139, 172, 172, 237, 237, 260, 260, 289, 289, 318, 318, 375, 375, 383, 383], "q = (0, 0, 1)": [64, 64, 67, 67, 76, 76, 81, 81, 124, 124, 168, 168, 221, 221, 260, 260, 292, 292, 335, 335, 369, 369, 395, 395], "q = (1/2, 0, 1/2)": [66, 69, 80, 81, 86, 87, 108, 111, 116, 138, 145, 158, 229, 232, 240, 253, 295, 296, 312, 316, 365, 372, 378, 381]}, "dispersion_cm-1": {"(ζ, 0, 0)": {"ζ = 0": [0, 0, 0, 75, 75, 102, 105, 105, 108, 151, 153, 172, 224, 230, 239, 289, 293, 298, 302, 312, 372, 373, 383, 390], "ζ = 1/4*": [36, 45, 59, 82, 85, 89, 94, 107, 113, 150, 151, 165, 223, 231, 235, 278, 293, 301, 302, 316, 362, 375, 382, 387], "ζ = 1/2*": [66, 69, 76, 76, 92, 96, 105, 105, 116, 143, 144, 155, 226, 233, 240, 256, 293, 303, 304, 320, 360, 374, 381, 381], "ζ = 3/4*": [67, 73, 76, 77, 78, 84, 86, 91, 126, 129, 157, 161, 221, 228, 255, 255, 293, 300, 322, 328, 367, 371, 386, 388], "ζ = 1": [64, 64, 67, 67, 76, 76, 81, 81, 124, 124, 168, 168, 221, 221, 260, 260, 292, 292, 335, 335, 369, 369, 395, 395]}, "(ζ, ζ, 0)": {"ζ = 0": [0, 0, 0, 75, 75, 102, 105, 105, 108, 151, 153, 172, 224, 230, 239, 289, 293, 298, 302, 312, 372, 373, 383, 390], "ζ = 1/8*": [23, 29, 47, 76, 85, 93, 95, 108, 111, 150, 154, 168, 226, 227, 237, 283, 293, 300, 303, 315, 365, 375, 382, 389], "ζ = 1/4*": [43, 59, 72, 77, 80, 89, 94, 104, 108, 148, 160, 165, 228, 232, 236, 276, 291, 296, 305, 321, 361, 377, 381, 386], "ζ = 3/8*": [57, 63, 64, 70, 72, 78, 86, 110, 122, 145, 168, 169, 233, 237, 245, 271, 290, 291, 310, 323, 366, 379, 380, 384], "ζ = 1/2": [56, 56, 58, 58, 70, 70, 102, 102, 139, 139, 172, 172, 237, 237, 260, 260, 289, 289, 318, 318, 375, 375, 383, 383]}, "(0, 0, ζ)": {"ζ = 0": [0, 0, 0, 75, 75, 102, 105, 105, 108, 151, 151, 172, 224, 224, 252, 289, 293, 298, 298, 302, 372, 373, 373, 404], "ζ = 1/4*": [18, 18, 33, 76, 76, 99, 101, 101, 103, 154, 154, 168, 224, 224, 249, 285, 297, 297, 302, 308, 373, 373, 375, 404], "ζ = 1/2*": [36, 36, 64, 76, 76, 92, 92, 92, 94, 158, 161, 161, 222, 222, 248, 278, 295, 295, 319, 320, 371, 371, 380, 403], "ζ = 3/4*": [52, 52, 73, 73, 76, 83, 85, 85, 101, 143, 166, 166, 221, 221, 252, 269, 293, 293, 331, 331, 369, 369, 388, 400], "ζ = 1": [64, 64, 67, 67, 76, 76, 81, 81, 124, 124, 168, 168, 221, 221, 260, 260, 292, 292, 335, 335, 369, 369, 395, 395]}}, "density_of_states": {"bin_width_cm-1": 25, "percent_of_modes": [0, 2, 12, 16, 6, 6, 8, 0, 2, 10, 4, 8, 8, 0, 6, 10, 0]}, "mean_frequency_cm-1": 204, "mean_frequency_by_element_cm-1": {"Al": 269, "Ge": 170, "Te": 108}, "debye_temperature_of_the_mean_frequency_K": 392, "widest_gap_cm-1": 49, "branch_groups": [{"branches": 12, "range_cm-1": [0, 172], "kinetic_energy_percent": {"Te": 45, "Ge": 37, "Al": 18}}, {"branches": 8, "range_cm-1": [221, 335], "kinetic_energy_percent": {"Al": 82, "Ge": 10}}, {"branches": 4, "range_cm-1": [359, 404], "kinetic_energy_percent": {"Al": 81, "Ge": 19}}], "zero_point_energy_meV_per_atom": 38.0, "vibrational_free_energy_meV_per_atom": {"50 K": 37, "100 K": 34, "200 K": 16, "298 K": -12, "600 K": -139, "1000 K": -365}, "vibrational_entropy_J_per_K_mol_atoms": {"50 K": 3.8, "100 K": 10.9, "200 K": 22.8, "298 K": 31.4, "600 K": 47.9, "1000 K": 60.4}, "isochoric_heat_capacity_J_per_K_mol_atoms": {"50 K": 7.0, "100 K": 13.6, "200 K": 20.3, "298 K": 22.6, "600 K": 24.3, "1000 K": 24.7}, "isochoric_specific_heat_at_298_K_J_per_g_K": 0.355, "mean_on_site_force_constant_N_per_m": {"Al": 130, "Ge": 172, "Te": 113}, "rms_displacement_along_one_axis_at_298_K_Å": {"Al": 0.107, "Ge": 0.1, "Te": 0.096}, "rms_displacement_along_one_axis_at_0_K_Å": {"Al": 0.056, "Ge": 0.044, "Te": 0.039}, "rms_displacement_by_axis_at_298_K_Å": {"Al": {"c": 0.106, "perpendicular to c": 0.107}, "Ge": {"c": 0.097, "perpendicular to c": 0.101}, "Te": {"c": 0.097, "perpendicular to c": 0.096}}}, "ground_state": {"method": "r²SCAN+rVV10", "program": "dft", "energy_above_hull_meV_per_atom": 0, "magnetic_order": "none"}, "notes_on_the_results": {"notes": ["The zone's boundary is listed only where a wave doubles the cell. The softest mode there has 55% of its kinetic energy on Te, 25% on Ge and 20% on Al, and moves the atoms mostly perpendicular to c."]}, "run_times": {"this_property": ["r²SCAN+rVV10 single point (8 atoms, 128 k-points): 12 s on 4 vCPUs (AMD EPYC).", "r²SCAN+rVV10 single point, 30 runs: from 6 s (8 atoms, 128 k-points) to 20 s (16 atoms, 64 k-points) on 16 vCPUs, summing to 6.2 min.", "r²SCAN DFPT permittivity and Born charges with their ground state (8 atoms, 147 k-points, further k-points of its own for the field's response): 36 s on 4 vCPUs (AMD EPYC 9R45).", "phonopy, phonon spectrum and thermal properties from given force constants (8 atoms): 2 s on 4 vCPUs (AMD EPYC).", "phonopy, phonon density of states from given force constants (8 atoms): 2 s on 4 vCPUs (AMD EPYC).", "phonopy, phonon dispersion from given force constants (8 atoms): 1 s on 4 vCPUs (AMD EPYC).", "Together these used 1.7 vCPU-hours."]}}